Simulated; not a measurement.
{"formula": "RhTe", "space_group": "P2_1/c", "property": "relaxed structure and formation energy", "method": {"name": "r²SCAN", "program": "our DFT code", "known_error": "On compounds other than oxides and halides in our tests, it missed measured formation enthalpies by 0.06 eV per atom and volumes by 1.6% on average. Its competing phases and elements may have used any of our builds. Put on one zero, their energies agreed within 0.13 meV per atom in nine of ten, but about one magnetic run in fifty ended in another state."}, "notes": ["A learned potential took the relaxation's first steps, and DFT finished it. No distortion of lower symmetry was looked for, except any that an order of spins or orbitals brings, so the crystal may be unstable against one.", "The values with spin–orbit coupling rest on a further run, with no atom moved. All the others leave it out. In our tests on six compounds, our DFT code and VASP differed by 0.01 eV per atom on average in the coupling's effect on the formation energy.", "The hull is built from a list of measured and predicted phases of these elements, in the same method. Most of those were relaxed by a learned potential and then loosely by DFT, which in a few left the potential's cell as it was.", "In our tests the cohesive energies of 22 transition metals missed by 0.4 eV per atom on average, and a compound carries its elements' errors in proportion.", "The states at the Fermi level are averaged over about 0.1 eV.", "The formation energy is relative to fcc Rh and trigonal Te."], "values": {"formation_energy_eV_per_atom": -0.397, "energy_above_hull_meV_per_atom": 0, "cohesive_energy_eV_per_atom": 4.25, "band_gap_eV": 0.0, "states_at_fermi_level_per_eV_per_atom": 0.47, "unenhanced_sommerfeld_coefficient_mJ_per_K2_per_mol_of_atoms": 1.11, "density_g_per_cm3": 9.37, "volume_Å3_per_atom": 20.43, "magnetic_order": "none", "formation_energy_with_spin_orbit_eV_per_atom": -0.383, "band_gap_with_spin_orbit_eV": 0.0, "states_at_fermi_level_with_spin_orbit_per_eV_per_atom": 0.47, "dimensions_of_bonding": 3, "is_polar": false, "nearest_neighbours_Å": {"Rh–Te": 2.62}, "neighbours": {"Rh": "5 Te at 2.62 to 2.69 Å and 3 Rh (2 at 2.96 and 1 at 3.01 Å)", "Te": "5 Rh at 2.62 to 2.69 Å"}, "lowest_mixture_of_other_formulas": [{"formula": "Rh3Te4", "space_group": "C2/m", "share_of_atoms": 0.583, "formation_energy_eV_per_atom": -0.429, "structure_is_from": "the Materials Project"}, {"formula": "Rh3Te2", "space_group": "P2_1/m", "share_of_atoms": 0.417, "formation_energy_eV_per_atom": -0.307, "structure_is_from": "Alexandria"}], "energy_above_that_mixture_meV_per_atom": -18}, "measured": ["Measured on TeRh (P63/mmc): volume 19.51 Å³/atom (diffraction)."], "structure": {"cell": {"a": 4.441, "b": 6.552, "c": 5.81, "beta": 104.79}, "sites": [["Rh", "4e", 0.1531, 0.2061, 0.0512], ["Te", "4e", 0.2699, 0.5695, 0.2441]], "relaxed_in": "r²SCAN", "before_relaxation": {"source": "a guess, made by putting other elements into another crystal's structure, and relaxing or resizing it with learned potentials", "space_group": "P2_1/c", "cell": {"a": 4.437, "b": 6.547, "c": 5.841, "beta": 104.77}, "sites": [["Rh", "4e", 0.1556, 0.2044, 0.054], ["Te", "4e", 0.2682, 0.5706, 0.2417]]}}, "notes_on_the_results": {"notes": ["Through its 5 Te, Rh shares edges with 5 Rh, and corners with 10 Rh (Rh–Te–Rh 113 to 125°).", "The Rh₃Te₂ in the mixture lies 26 meV per atom below a measured form, which is in space group Cmcm (COD 2310516).", "Another structure of this formula, a measured one (COD 4124647) in space group P6_3/mmc, lies 54 meV per atom above the crystal.", "The relaxed crystal is itself among the listed phases, one built by analogy with a form of Rh₂SnTe.", "No lower state came from starting with parallel spins."]}, "run_times": {"relaxation_and_ground_state": ["The learned potential PET-MAD, first guess at the structure, which DFT may not use (8 atoms): 10 s on 4 vCPUs (Intel Xeon).", "Our DFT code, r²SCAN single point, 4 runs (8 atoms): from 12 s (192 k-points, light settings) to 21 s (192 k-points, spin-polarised, light settings) on 4 vCPUs (AMD EPYC), summing to 67 s.", "Our DFT code, r²SCAN single point (8 atoms, 540 k-points): 10 s on 16 vCPUs (AMD EPYC).", "Our DFT code, r²SCAN relaxation (8 atoms, 240 k-points, 7 steps): 14 s on 16 vCPUs (AMD EPYC).", "Our DFT code, r²SCAN single point with band energies (8 atoms, 264 k-points, bands at 384 k-points): 12 s on 16 vCPUs (AMD EPYC).", "Our DFT code, r²SCAN single point with density of states (8 atoms, 126 k-points, 1,008-point k-mesh for the density of states): 11 s on 16 vCPUs (AMD EPYC).", "Our DFT code, r²SCAN+SOC single point with density of states (8 atoms, 126 k-points, 1,008-point k-mesh for the density of states): 31 s on 16 vCPUs (AMD EPYC).", "Together these used 26 vCPU-minutes."]}}